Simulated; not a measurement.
{"formula": "Ta2OsB2", "space_group": "P4/mnc", "property": "relaxed structure and formation energy", "method": {"name": "r²SCAN", "program": "dft", "known_error": "On alloys and other crystals with few anions or none in our tests, it missed measured formation enthalpies by 0.05 eV per atom and volumes by 1.5% on average. Its competing phases and elements may have used one too. Put on one zero, their energies agreed within 0.13 meV per atom in nine of ten, but about one magnetic run in fifty ended in another state."}, "notes": ["A learned potential took the relaxation's first steps, and DFT finished it. No distortion of lower symmetry was looked for, except any that an order of spins or orbitals brings, so the crystal may be unstable against one.", "The values with spin–orbit coupling rest on a further run, with no atom moved. All the others leave it out.", "The hull is built from a list of measured and predicted phases of these elements, in the same method. Most of those were relaxed by a learned potential and then loosely by DFT, which in a few left the potential's cell as it was.", "In our tests the cohesive energies of 22 transition metals missed by 0.4 eV per atom on average, and a compound carries its elements' errors in proportion.", "The states at the Fermi level are averaged over about 0.1 eV.", "The formation energy is relative to bcc Ta, hcp Os and α-rhombohedral B.", "Our list of phases has no other structure of this formula, so none was compared."], "values": {"formation_energy_eV_per_atom": -0.709, "energy_above_hull_meV_per_atom": 11, "cohesive_energy_eV_per_atom": 7.99, "band_gap_eV": 0.0, "states_at_fermi_level_per_eV_per_atom": 0.38, "unenhanced_sommerfeld_coefficient_mJ_per_K2_per_mol_of_atoms": 0.9, "density_g_per_cm3": 16.07, "volume_Å3_per_atom": 11.86, "magnetic_order": "none", "formation_energy_with_spin_orbit_eV_per_atom": -0.715, "band_gap_with_spin_orbit_eV": 0.0, "states_at_fermi_level_with_spin_orbit_per_eV_per_atom": 0.37, "dimensions_of_bonding": 3, "is_polar": false, "nearest_neighbours_Å": {"B–B": 1.9, "Os–B": 2.37, "Ta–B": 2.41}, "neighbours": {"Ta": "6 B (2 at 2.41, 2 at 2.45 and 2 at 2.48 Å), 4 Os (2 at 2.72 and 2 at 2.83 Å) and 7 Ta at 2.92 to 3.44 Å", "Os": "4 B at 2.37 Å, 8 Ta (4 at 2.72 and 4 at 2.83 Å) and 1 Os at 3.04 Å", "B": "1 B at 1.90 Å, 2 Os at 2.37 Å and 6 Ta (2 at 2.41, 2 at 2.45 and 2 at 2.48 Å)"}, "lowest_mixture_of_other_formulas": [{"formula": "TaB", "space_group": "Cmcm", "share_of_atoms": 0.436, "formation_energy_eV_per_atom": -0.884, "structure_is_from": "the Materials Project"}, {"formula": "Ta7Os6B8", "space_group": "P6/m", "share_of_atoms": 0.382, "formation_energy_eV_per_atom": -0.647, "structure_is_by_analogy": true}, {"formula": "Ta3Os5B2", "space_group": "P4/mbm", "share_of_atoms": 0.182, "formation_energy_eV_per_atom": -0.48, "structure_is_by_analogy": true}], "energy_above_that_mixture_meV_per_atom": 11}, "structure": {"cell": {"a": 5.878, "c": 6.865}, "sites": [["Ta", "8h", 0.1642, 0.3142, 0], ["Os", "4e", 0, 0, 0.2784], ["B", "8g", 0.1146, 0.6146, 0.25]], "relaxed_in": "r²SCAN", "before_relaxation": {"source": "a calculated one from the Materials Project", "space_group": "P4/mnc", "cell": {"a": 5.909, "c": 6.91}, "sites": [["Ta", "8h", 0.1641, 0.3146, 0], ["Os", "4e", 0, 0, 0.278], ["B", "8g", 0.1137, 0.6137, 0.25]]}}, "notes_on_the_results": {"notes": ["The relaxed crystal is itself among the listed phases, one from the Materials Project, and the Materials Project or the COD lists a sample in its space group.", "No lower state came from starting with parallel or opposed spins."]}, "run_times": {"relaxation_and_ground_state": ["r²SCAN single point, 7 runs (20 atoms): from 12 s (150 k-points, light settings) to 31 s (150 k-points, spin-polarised, light settings) on 4 vCPUs (AMD EPYC), summing to 2.4 min.", "r²SCAN single point, 4 runs: from 10 s (20 atoms, 360 k-points) to 35 s (40 atoms, 75 k-points, spin-polarised, light settings) on 16 vCPUs (AMD EPYC), summing to 82 s.", "r²SCAN relaxation (20 atoms, 192 k-points, 8 steps): 17 s on 16 vCPUs (AMD EPYC).", "r²SCAN single point with band energies (20 atoms, 192 k-points, bands at 100 k-points): 16 s on 16 vCPUs (AMD EPYC).", "r²SCAN single point with density of states (20 atoms, 5×5×5 k-mesh, 10×10×10 k-mesh for the density of states): 15 s on 16 vCPUs (AMD EPYC).", "r²SCAN+SOC single point with density of states (20 atoms, 5×5×5 k-mesh, 10×10×10 k-mesh for the density of states): 58 s on 16 vCPUs (AMD EPYC).", "Together these used 60 vCPU-minutes."]}}